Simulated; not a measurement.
{"formula": "Ca3Ce2ThAs6", "space_group": "C2/m", "property": "spin–orbit splittings at the band edges", "method": {"name": "r²SCAN with spin–orbit coupling", "program": "dft", "known_error": "In our tests on 11 semiconductors with no atom heavier than tellurium, r²SCAN's split-off energies were typically 5% under the measured ones (in Carrier and Wei, arXiv:cond-mat/0403409), while its gaps are usually too narrow, and its spin splittings have had only one test against measurement (Sakano et al., arXiv:1205.3005)."}, "notes": ["The bands, and so the gap, were made self-consistent with spin–orbit coupling, with no atom moved.", "The crystal has an inversion, which with time reversal keeps every level twofold, so no band's spins are split.", "Coordinates of k are in the reciprocal axes of the conventional cell.", "The remaining notes are on the crystal's structure and ground state.", "r²SCAN leaves the 4f electron of trivalent Ce at the Fermi level, which can make an insulator a metal. A partly filled 4f shell has several states in r²SCAN, and a calculation can end in one that is up to 0.1 eV per atom above the lowest."], "caution": "The crystal's structure or ground state is in some doubt; see the notes after the results.", "structure": {"cell": {"a": 7.353, "b": 12.74, "c": 7.241, "beta": 109.79}, "sites": [["Ca", "2a", 0, 0, 0], ["Ca", "4g", 0, 0.3337, 0], ["Ce", "4h", 0, 0.1668, 0.5], ["Th", "2d", 0, 0.5, 0.5], ["As", "4i", 0.2418, 0, 0.7376], ["As", "8j", 0.2478, 0.3313, 0.7371]], "relaxed_in": "r²SCAN+rVV10", "starting_structure": "a calculated one from the Alexandria database"}, "values": {"r²SCAN_gap_without_the_coupling_eV": 0.71, "r²SCAN_gap_with_the_coupling_eV": 0.62, "valence_top_at": "Γ", "conduction_bottom_at": "near k = (0.75, 0, −0.37)", "valence_split_off_energy_eV": 0.089, "valence_spin_splitting_meV": 0, "valence_spin_splitting_coefficient_α_eV_Å": 0, "conduction_spin_splitting_meV": 0, "conduction_spin_splitting_coefficient_α_eV_Å": 0}, "ground_state": {"method": "r²SCAN+rVV10", "program": "dft", "energy_above_hull_meV_per_atom": 1, "magnetic_order": "none"}, "notes_on_the_results": {"notes": ["Without the coupling, the valence edge at Γ has three levels within 97 meV. With it, the second pair of levels there lies 48 meV lower than the first, and the third 148 meV lower. That fits one threefold level which the crystal field has split, with a split-off energy of 89 meV, though the levels' orbitals weren't examined.", "Without the coupling, the conduction edge isn't a threefold level that lies clear of the other bands, so it gets no split-off energy.", "The remaining notes are on the crystal's structure and ground state.", "At its size, the gap in r²SCAN+rVV10 is typically 20 to 40% too narrow, by our tests, and can be under half the real one.", "Its Ce comes out tetravalent, with no moment, which is doubtful in a compound without N, O, F or Cl: in our tests Ce was trivalent in all 30 such compounds that had a gap and a measured structure, though most of their formulas ask for that. So the real crystal, if it exists, may have moments on Ce, and then a narrower gap or none, whatever the method's usual error."]}, "run_times": {"this_property": ["r²SCAN single point, 2 runs (12 atoms): 21 s (36 k-points) and 40 s (5×5×5 k-mesh) on 4 vCPUs (Intel Xeon).", "r²SCAN single point with band energies, 2 runs (12 atoms, 80 k-points): 20 s (bands at 42 k-points) and 27 s (bands at 130 k-points) on 16 vCPUs (Intel Xeon).", "r²SCAN+SOC single point with band energies (12 atoms, 60 k-points, with a search for the band edges over many further k-points): 40 s on 16 vCPUs (Intel Xeon).", "Together these used 27 vCPU-minutes."]}}